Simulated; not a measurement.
{"formula": "CuB2S4O16", "space_group": "P-1", "property": "lattice thermal conductivity", "of": {"temperature_K": 300}, "method": {"name": "the phonons' Boltzmann equation with three-phonon, four-phonon and isotope scattering but none by spins, and wave-like tunnelling between branches, on forces from r²SCAN", "program": "The DFT code, and phono3py 4.13, with our own scripts for the force constants, the four-phonon rates and the isotopes' scattering", "known_error": "In our test of r²SCAN near 300 K on 44 crystals that are bonded in three dimensions, it lay typically 13% above single crystals' measured values and 50% above polycrystals', and one in ten was off by a factor of 2. None of those was a metal or a magnet, or held hydrogen. Our first tests had four-phonon rates from the quartic constants alone. With this record's method, on r²SCAN's or r²SCAN+rVV10's forces from the DFT code, 68 crystals' conductivities near 300 K lay a median of 12% above their measured values, and missed them by a factor of 1.3 on average. Most of those have no molecular ion."}, "notes": ["The conductivity is a mean over directions, for the perfect lattice as it is at 0 K, whether or not that survives to this temperature.", "The force constants were fitted to the forces in 142 randomly displaced supercells, with Born charges found by perturbation theory with PBEsol+U, on the crystal as relaxed in that, with a U of 7 eV on Cu.", "The forces are those of the ferromagnetic state that was calculated, at 0 K. Heat that the spins carry is left out, and so is their scattering of phonons. That scattering would lower the lattice's part, above all where the spins are disordered. In our test at 300 K, MnF₂, MnO and MnTe, and NiO and Fe₂O₃ with a U, came out at 0.7 to 1.4 times their measured conductivities, but Cr₂O₃ at 3.4 times.", "The strongest bonds set the cubic forces' share, which says little of a loosely held atom.", "The carriers' medians are weighted by the heat that each mode carries, and that of the free path needn't be the product of the other two. These medians follow whichever modes still carry the heat, so more scattering can raise them.", "The carriers' speed along a direction is only its part that way, and the figures that name no direction are of the mean.", "Branches are counted from the lowest at each wavevector.", "The phonons' mesh has 315 wavevectors, and a listed mode's share of the heat is that of all its equivalent wavevectors together. The modes nearest Γ also stand for the longer waves that the mesh misses, so their shares, and those of the lowest frequencies, depend on the mesh.", "Tunnelling between branches is in the conductivity, and is left out of the shares of the heat and of the medians.", "The grains' walls are taken to scatter every phonon. The values by axis within one grain have the bulk crystal's tunnelling.", "An element's sites are numbered in the order in which the structure lists them.", "The heat capacity and the diffusivity too are the vibrations' alone.", "Wavevectors q are in the reciprocal axes of the conventional cell.", "The remaining notes are on the crystal's structure and ground state.", "r²SCAN can choose the wrong magnetic order, or give one to a crystal that really has none."], "caution": "The crystal's structure or ground state is in some doubt; see the notes after the results.", "structure": {"cell": {"a": 5.305, "b": 7.218, "c": 7.93, "alpha": 73.13, "beta": 70.89, "gamma": 85.53}, "sites": [["Cu", "1a", 0, 0, 0], ["B", "2i", 0.0976, 0.2751, 0.4642], ["S", "2i", 0.092, 0.42, 0.7502], ["S", "2i", 0.2818, 0.9918, 0.2947], ["O", "2i", 0.091, 0.072, 0.1966], ["O", "2i", 0.0826, 0.7351, 0.1049], ["O", "2i", 0.1062, 0.4221, 0.2917], ["O", "2i", 0.1802, 0.7944, 0.4338], ["O", "2i", 0.2139, 0.3558, 0.5725], ["O", "2i", 0.2817, 0.1201, 0.4176], ["O", "2i", 0.3003, 0.4877, 0.7926], ["O", "2i", 0.4516, 0.0328, 0.8121]], "relaxed_in": "r²SCAN", "starting_structure": "a measured one from the Crystallography Open Database"}, "values": {"conductivity_W_per_m_K": 2.1, "conductivity_by_axis_W_per_m_K": {"a": 1.2, "b": 2.9, "c": 2.1}, "principal_conductivities_W_per_m_K": [1.1, 2.0, 3.3], "isotopically_pure_conductivity_W_per_m_K": 2.1, "conductivity_in_100_nm_grains_W_per_m_K": 1.8, "conductivity_by_axis_within_one_100_nm_grain_W_per_m_K": {"a": 0.99, "b": 2.5, "c": 1.8}, "frequency_below_which_heat_is_carried_in_100_nm_grains_cm-1": {"50%": 63, "90%": 345}, "percent_of_heat_by_the_lowest_three_branches_in_100_nm_grains": 57, "lattice_thermal_diffusivity_mm2_per_s": 1.1, "isochoric_heat_capacity_MJ_per_m3_K": 2.01, "heat_carriers": {"median_free_path_nm": 9.7, "median_speed_km_per_s": 2.3, "median_lifetime_ps": 4.4, "percent_of_heat_capacity_that_carries_half_the_heat": 1.6}, "heat_carriers_along_the_best_direction": {"median_speed_km_per_s": 1.9, "median_lifetime_ps": 3.2, "percent_of_heat_capacity_that_carries_half_the_heat": 1.5}, "heat_carriers_along_the_worst_direction": {"median_speed_km_per_s": 1.5, "median_lifetime_ps": 6.1, "percent_of_heat_capacity_that_carries_half_the_heat": 0.48}, "frequency_below_which_heat_is_carried_cm-1": {"50%": 53, "90%": 298}, "percent_of_heat_by_frequency_cm-1": {"0 to 100": 68, "100 to 200": 15, "200 to 300": 8, "300 to 400": 3, "400 to 500": 1, "500 to 600": 1, "over 600": 5}, "percent_of_heat_by_branch": {"1": 18, "2": 23, "3": 22, "4": 2, "5": 2, "6": 1, "7 to 69": 32}, "modes_that_carry_the_most_heat": [{"branch": 3, "at": "q = (0, 0, 1/5)", "equivalent_wavevectors": 2, "frequency_cm-1": 46, "speed_km_per_s": 5.3, "lifetime_ps": 11, "percent_of_heat": 3.2}, {"branch": 3, "at": "q = (0, 1/7, 0)", "equivalent_wavevectors": 2, "frequency_cm-1": 45, "speed_km_per_s": 6.0, "lifetime_ps": 9.6, "percent_of_heat": 2.9}, {"branch": 2, "at": "q = (1/9, 0, 0)", "equivalent_wavevectors": 2, "frequency_cm-1": 18, "speed_km_per_s": 2.8, "lifetime_ps": 36, "percent_of_heat": 2.4}, {"branch": 3, "at": "q = (1/9, 0, 1/5)", "equivalent_wavevectors": 2, "frequency_cm-1": 47, "speed_km_per_s": 5.7, "lifetime_ps": 6.5, "percent_of_heat": 2.1}, {"branch": 3, "at": "q = (1/9, −1/7, 0)", "equivalent_wavevectors": 2, "frequency_cm-1": 52, "speed_km_per_s": 5.6, "lifetime_ps": 8.6, "percent_of_heat": 2.1}, {"branch": 2, "at": "q = (0, 1/7, 0)", "equivalent_wavevectors": 2, "frequency_cm-1": 22, "speed_km_per_s": 3.1, "lifetime_ps": 24, "percent_of_heat": 1.9}, {"branch": 2, "at": "q = (0, 0, 1/5)", "equivalent_wavevectors": 2, "frequency_cm-1": 33, "speed_km_per_s": 3.7, "lifetime_ps": 12, "percent_of_heat": 1.7}, {"branch": 2, "at": "q = (1/9, 0, 1/5)", "equivalent_wavevectors": 2, "frequency_cm-1": 32, "speed_km_per_s": 3.6, "lifetime_ps": 12, "percent_of_heat": 1.6}], "heat_capacity_weighted_anharmonic_linewidth_percent_of_frequency": 2.0, "cubic_forces_at_classical_thermal_displacements_percent_of_harmonic": 13, "four_phonon_percent_of_heat_carrying_phonons_scattering": 9, "tunnelling_percent_of_conductivity": 14}, "ground_state": {"method": "r²SCAN", "program": "dft", "energy_above_hull_meV_per_atom": 0, "magnetic_order": "ferromagnetic", "kind_of_order_is_decided_in_this_method": false}, "notes_on_the_results": {"notes": ["The isotopes' scattering is by Tamura's formula, with each atom's density of modes from our own sum over 14,492 wavevectors, in place of phono3py's widths.", "The four-phonon rates are our own sum of the golden rule. Beside the quartic constants, their amplitude has the cubic ones in second order, which cancel much of the quartic term where stiff bonds swing.", "Resonances, which the three-phonon rates already count, are subtracted from the four-phonon ones, and a rate that then falls below zero is set to zero.", "The direction of the lowest principal value lies along the normal to b and c.", "The mean conductivity may not be converged, since in the relaxation-time approximation it changes by 11% between a coarser mesh of phonons and this one.", "The conductivity would be 9% higher without four-phonon scattering, and unchanged in the relaxation-time approximation.", "Our own correction for the longest sound waves, which phono3py's mesh samples poorly, gives 12% of the conductivity.", "Tunnelling isn't calculated again for the mean values without four-phonon scattering, with one isotope of each element and in grains, but is held at 0.29 W/(m K).", "By the fitted force constants, the lowest optical mode at Γ is 76 cm⁻¹, with 85% of its kinetic energy on O (26% on O7 and 23% on O3) and 13% on S (12% on S1); and the lowest mode of the waves that double the cell, at q = (0, 1/2, 0), is 30 cm⁻¹, with 66% of its kinetic energy on O (22% on O7), 17% on S (12% on S2) and 13% on Cu. Under 40 cm⁻¹ the fit can be off by tens of cm⁻¹, and can hide a weak instability.", "A separate calculation of its harmonic spectrum, by frozen waves, found no imaginary mode at its own wavevectors.", "The remaining notes are on the crystal's structure and ground state.", "The magnetic order is undecided, since the lowest states are too close to rank with confidence.", "Without a U, the gap in r²SCAN of a compound with moments on an open d shell can be several times too narrow."]}, "run_times": {"this_property": ["Drawing of randomly displaced supercells: 5 s on 4 vCPUs (AMD EPYC).", "r²SCAN single point, 146 runs (spin-polarised): from 10 s (69 atoms, 6 k-points) to 73 s (115 atoms, 12 k-points) on 16 vCPUs (AMD EPYC), summing to 77 min.", "PBEsol+U single point, 3 runs (23 atoms, spin-polarised): from 8 s (45 k-points) to 23 s (144 k-points) on 16 vCPUs (AMD EPYC), summing to 41 s.", "PBEsol+U single point, 2 runs (23 atoms, 24 k-points, spin-polarised, light settings): 10 to 12 s each on 4 vCPUs (AMD EPYC).", "PBEsol+U search for the lowest filling of the orbitals, 2 runs (23 atoms, 12 k-points, spin-polarised, light settings): 6 to 14 s each on 4 vCPUs (AMD EPYC).", "PBEsol+U relaxation (23 atoms, 45 k-points, spin-polarised, 10 steps): 30 s on 16 vCPUs (AMD EPYC).", "PBEsol+U single point with band energies, 2 runs (23 atoms, 144 k-points, spin-polarised): 36 s (bands at 53 k-points) and 46 s (bands at 151 k-points) on 16 vCPUs (AMD EPYC).", "PBEsol+U DFPT permittivity and Born charges with their ground state (23 atoms, 60 k-points, 96-point k-mesh for the field's response in a reduced basis, spin-polarised): 4.1 min on 16 vCPUs (AMD EPYC).", "phono3py and our own script, phonon Boltzmann transport with three-phonon scattering and randomly sampled four-phonon processes, after a fit of force constants to given forces (23 atoms, 315 three-phonon q-points): 26 min on 16 vCPUs (Intel Xeon).", "Together these used 29 vCPU-hours."]}}